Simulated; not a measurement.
{"material": "GaN with Ca on 16.7% of the cation sites and Hf on 16.7% of the cation sites, stress-free", "series": ["GaN with 8 X on cation sites and 8 Hf on cation sites, in a cell of 48 formula units, stress-free: the element X changes", "GaN with 8 Ca on cation sites and 8 X on cation sites, in a cell of 48 formula units, stress-free: the element X changes", "GaN with n Ca on cation sites and n Hf on cation sites, in a cell of 48 formula units, stress-free: the number n changes"], "method": "Plane-wave PAW DFT in our DFT code, with static nuclei, in a neutral periodic cell of 48 formula units, Ga32Ca8Hf8N48. Structures were searched with the learned potential PET-MAD, which also proposed the steps, and relaxed on r²SCAN+rVV10's forces at the k-point (¼, ¼, ¼). Values in r²SCAN, PBEsol and LDA are each relaxed again in that functional, on its own lattice, and HSE06's are single points on the r²SCAN+rVV10 structures. Energies, gaps and charges are taken on four k-points that include Γ, after a search for lower electronic states, which also tries spin in the main method, and in the others if the gap is narrow. A gap is between the last filled and the first empty level there, a defect's included. The smooth cutoff is centred at 570 eV, or 510 eV in HSE06. The cell's size and c/a are free, and it keeps its hexagonal or cubic shape. The cations are in one fixed quasi-random arrangement. Coordinations are Hoppe's effective ones, with their weighted bond lengths. The layered structure is the wurtzite's own cell, relaxed with each column's mean buckling held at zero, so it needn't be a minimum. Rock salt and zinc blende have a quasi-random arrangement of their own. Two cells' levels are lined up by the mean electrostatic potential at their N atoms. There is no vibrational, surface or interface energy.", "known_errors": ["The checks against measurements give mean differences, for r²SCAN+rVV10 unless another method is named. Our marks were set beforehand. A value's is in brackets, and changes between compositions or stresses have to be within 50% of their size, with 80% going the right way.", "The lattice constant a, against AlScN and GaScN films: 0.8% off on 13 values (mark 1%); the changes are 31% off; 9 of 9 go the right way. This met our marks.", "The ratio c/a, against AlScN, AlBN, GaScN and ZnMgO films: 0.9% off on 20 values (mark 1.5%); the changes are 33% off; 12 of 12 go the right way. This met our marks.", "The HSE06 gap, against AlScN, AlBN, AlYN and ZnMgO films: 12% off on 13 values (mark 10%); the changes are 39% off; 7 of 8 go the right way. This missed our marks.", "The dopant's share past which rock salt is lower than wurtzite, against where it first appears in films: 33% off on 4 values (mark 25%). This missed our marks. It's 49% against 35 to 40% in AlScN, 37% against 58% in ZnMgO, and 19% against 30% in AlCrN.", "Other dopants weren't checked, nor the effects of vacancies or strain.", "VASP's r²SCAN+rVV10 differs by 1% on 7 energies (of 339 meV per formula unit on average).", "In undoped crystals, on 33 energies (of 350 meV per formula unit on average), the differences from the RPA are 3% for r²SCAN+rVV10, 5% for r²SCAN, 9% for PBEsol, 6% for LDA and 4% for HSE06.", "A doped cell's stress-free phases are searched twice, the second time harder. So a lower form may remain.", "Another quasi-random arrangement of the dopants changed 36 energies between phases by 5% on average, and 27 meV per formula unit at most."], "doubts": ["Some of these results are doubtful; see the notes after them."], "energy_over_the_wurtzite_phase_meV_per_formula_unit": {"layered hexagonal (held flat)": {"r²SCAN+rVV10": 238.1, "r²SCAN": 249.3, "PBEsol": 217.1, "LDA": 218.3, "HSE06": 247.4, "methods_agree_on_the_sign": "yes"}, "rock salt": {"r²SCAN+rVV10": 352.8, "PBEsol": 334.1, "LDA": 335.3, "HSE06": 395.6, "methods_agree_on_the_sign": "yes among these, but there is no value in r²SCAN"}, "zinc blende": {"r²SCAN+rVV10": 47.7, "r²SCAN": 47.5, "PBEsol": 43.1, "LDA": 43.3, "HSE06": 51.6, "methods_agree_on_the_sign": "yes"}}, "lowest_of_these": {"r²SCAN+rVV10": "wurtzite", "r²SCAN": "wurtzite", "PBEsol": "wurtzite", "LDA": "wurtzite", "HSE06": "wurtzite"}, "changes": {"from": "GaN, stress-free", "the layered hexagonal (held flat) phase's energy over the wurtzite phase's, in meV per formula unit": {"r²SCAN+rVV10": -252.1, "r²SCAN": -246.1, "PBEsol": -251.0, "LDA": -268.7, "HSE06": -242.3, "methods_agree_on_the_sign": "yes"}, "the rock salt phase's energy over the wurtzite phase's, in meV per formula unit": {"r²SCAN+rVV10": -538.5, "PBEsol": -526.4, "LDA": -545.3, "HSE06": -559.5, "methods_agree_on_the_sign": "yes among these, but there is no value in r²SCAN"}, "the zinc blende phase's energy over the wurtzite phase's, in meV per formula unit": {"r²SCAN+rVV10": 34.0, "r²SCAN": 33.5, "PBEsol": 31.5, "LDA": 32.5, "HSE06": 32.7, "methods_agree_on_the_sign": "yes"}, "the wurtzite phase's gap, in eV": {"r²SCAN+rVV10": -0.7, "r²SCAN": -0.69, "PBEsol": -0.62, "LDA": -0.69, "HSE06": -0.8, "methods_agree_on_the_sign": "yes"}, "the wurtzite phase's last filled and first empty levels, in eV": {"HSE06": [0.22, -0.59]}}, "phases": {"wurtzite": {"search": "PET-MAD relaxed 51 starts, of which 51 kept this phase, and r²SCAN+rVV10 refined 2.", "r²SCAN+rVV10": {"a_A": 3.348, "c_A": 5.286, "c_over_a": 1.579, "mean_u": 0.3856, "least_and_most_buckling_of_a_column_A": [0.3, 0.75], "volume_per_cation_site_A3": 25.65, "by_element": {"Ga": {"coordination": 3.9, "bond_A": 1.962, "bader_charge_e": 1.63}, "Ca": {"coordination": 4.0, "bond_A": 2.287, "bader_charge_e": 1.45}, "Hf": {"coordination": 4.0, "bond_A": 2.048, "bader_charge_e": 2.31}, "N": {"coordination": 3.6, "bond_A": 1.994, "bader_charge_e": -1.71}}}, "r²SCAN": {"a_A": 3.355, "c_A": 5.303}, "PBEsol": {"a_A": 3.349, "c_A": 5.29}, "LDA": {"a_A": 3.318, "c_A": 5.238}, "gap_eV": {"r²SCAN+rVV10": 1.67, "r²SCAN": 1.67, "PBEsol": 1.27, "LDA": 1.44, "HSE06": 2.46}}, "layered hexagonal (held flat)": {"r²SCAN+rVV10": {"a_A": 3.497, "c_A": 4.661, "c_over_a": 1.333, "mean_u": 0.5, "least_and_most_buckling_of_a_column_A": [0.0, 0.0], "volume_per_cation_site_A3": 24.68, "by_element": {"Ga": {"coordination": 3.8, "bond_A": 1.991, "bader_charge_e": 1.65}, "Ca": {"coordination": 4.8, "bond_A": 2.291, "bader_charge_e": 1.43}, "Hf": {"coordination": 4.5, "bond_A": 2.102, "bader_charge_e": 2.36}, "N": {"coordination": 3.8, "bond_A": 2.038, "bader_charge_e": -1.73}}}, "r²SCAN": {"a_A": 3.5, "c_A": 4.693}, "PBEsol": {"a_A": 3.502, "c_A": 4.649}, "LDA": {"a_A": 3.471, "c_A": 4.6}, "gap_eV": {"r²SCAN+rVV10": 1.57, "r²SCAN": 1.57, "PBEsol": 1.16, "LDA": 1.32, "HSE06": 2.33}, "last_filled_and_first_empty_levels'_shifts_from_the_wurtzite_phase_eV": {"HSE06": [0.19, 0.06]}}, "rock salt": {"search": "PET-MAD relaxed 59 starts, of which 41 kept this phase, and r²SCAN+rVV10 refined 4.", "r²SCAN+rVV10": {"a_A": 4.518, "volume_per_cation_site_A3": 23.05, "by_element": {"Ga": {"coordination": 4.1, "bond_A": 2.012, "bader_charge_e": 1.62}, "Hf": {"coordination": 5.5, "bond_A": 2.179, "bader_charge_e": 2.43}, "Ca": {"coordination": 5.5, "bond_A": 2.42, "bader_charge_e": 1.47}, "N": {"coordination": 3.9, "bond_A": 2.062, "bader_charge_e": -1.73}}}, "PBEsol": {"a_A": 4.511}, "LDA": {"a_A": 4.462}, "gap_eV": {"r²SCAN+rVV10": 1.89, "PBEsol": 1.46, "LDA": 1.66, "HSE06": 2.66}, "last_filled_and_first_empty_levels'_shifts_from_the_wurtzite_phase_eV": {"HSE06": [-0.24, -0.04]}}, "zinc blende": {"search": "PET-MAD relaxed 51 starts, of which 51 kept this phase, and r²SCAN+rVV10 refined 2.", "r²SCAN+rVV10": {"a_A": 4.683, "volume_per_cation_site_A3": 25.68, "by_element": {"Ga": {"coordination": 3.9, "bond_A": 1.964, "bader_charge_e": 1.61}, "Hf": {"coordination": 4.0, "bond_A": 2.047, "bader_charge_e": 2.29}, "Ca": {"coordination": 4.0, "bond_A": 2.281, "bader_charge_e": 1.45}, "N": {"coordination": 3.6, "bond_A": 1.996, "bader_charge_e": -1.7}}}, "r²SCAN": {"a_A": 4.695}, "PBEsol": {"a_A": 4.686}, "LDA": {"a_A": 4.641}, "gap_eV": {"r²SCAN+rVV10": 1.77, "r²SCAN": 1.76, "PBEsol": 1.36, "LDA": 1.53, "HSE06": 2.59}, "last_filled_and_first_empty_levels'_shifts_from_the_wurtzite_phase_eV": {"HSE06": [-0.22, -0.09]}}}, "r²SCAN+rVV10_structure_of_the_wurtzite_phase": {"cell_A": [[10.043, 0.0, 0.0], [0.0, 11.597, 0.0], [0.0, 0.0, 10.572]], "fractional_positions": {"Ga": "0.9980 0.0089 0.9963; 0.1689 0.2419 0.0008; 0.0020 0.1568 0.2490; 0.9945 0.0067 0.5036; 0.1564 0.2579 0.5031; 0.9972 0.1715 0.7487; 0.1623 0.4163 0.7449; 0.9856 0.6707 0.2615; 0.1582 0.9278 0.2571; 0.9932 0.4969 0.5134; 0.9907 0.6686 0.7419; 0.1600 0.9183 0.7489; 0.3298 0.1648 0.2608; 0.5076 0.4072 0.2616; 0.5097 0.2491 0.5011; 0.3344 0.4973 0.0160; 0.5042 0.7406 0.9975; 0.5127 0.9230 0.2614; 0.5186 0.7533 0.5037; 0.5071 0.9041 0.7462; 0.8355 0.2452 0.9926; 0.6715 0.1580 0.2585; 0.6742 0.9980 0.5058; 0.8348 0.2444 0.5038; 0.6719 0.1666 0.7413; 0.8323 0.4120 0.7452; 0.6594 0.4945 0.9973; 0.8341 0.9222 0.2597; 0.6785 0.4996 0.5061; 0.8300 0.7563 0.5101; 0.6731 0.6644 0.7460; 0.8416 0.9272 0.7477", "Ca": "0.1646 0.4043 0.2391; 0.3374 0.9947 0.0007; 0.3395 0.0013 0.4852; 0.3294 0.1592 0.7337; 0.5062 0.4186 0.7467; 0.3350 0.6830 0.7633; 0.6661 0.0050 0.9881; 0.8183 0.7600 0.9819", "Hf": "0.9952 0.4969 0.9859; 0.1487 0.7551 0.0111; 0.1559 0.7521 0.4953; 0.5021 0.2548 0.0081; 0.3384 0.6730 0.2353; 0.3308 0.4970 0.4932; 0.8325 0.4086 0.2491; 0.6719 0.6662 0.2515", "N": "0.9956 0.9978 0.1880; 0.1652 0.2183 0.1824; 0.9974 0.1682 0.4363; 0.1509 0.4234 0.4514; 0.0041 0.0103 0.6864; 0.1404 0.2631 0.6847; 0.0026 0.1738 0.9370; 0.1735 0.4141 0.9540; 0.9781 0.5154 0.1798; 0.1502 0.7537 0.2096; 0.9842 0.6590 0.4466; 0.1368 0.9144 0.4362; 0.9956 0.5012 0.7022; 0.1383 0.7584 0.6833; 0.0067 0.6596 0.9269; 0.1460 0.9122 0.9366; 0.3373 0.9953 0.2297; 0.5056 0.2447 0.2069; 0.3295 0.2020 0.4412; 0.5177 0.4179 0.4466; 0.3339 0.9636 0.6998; 0.5215 0.2394 0.6762; 0.3360 0.1843 0.9482; 0.4920 0.4229 0.9659; 0.3577 0.5014 0.2089; 0.5113 0.7592 0.1908; 0.3400 0.6742 0.4365; 0.5322 0.9040 0.4390; 0.3108 0.5000 0.6788; 0.5272 0.7474 0.6789; 0.3239 0.6653 0.9975; 0.5062 0.8840 0.9261; 0.6721 0.0007 0.2061; 0.8363 0.2404 0.1844; 0.6739 0.1643 0.4415; 0.8371 0.4119 0.4433; 0.6725 0.0000 0.6921; 0.8357 0.2504 0.6879; 0.6705 0.1926 0.9256; 0.8223 0.4118 0.9387; 0.6650 0.4925 0.1907; 0.8344 0.7580 0.2060; 0.6766 0.6623 0.4431; 0.8375 0.9181 0.4478; 0.6961 0.5102 0.6827; 0.8333 0.7562 0.6969; 0.6427 0.6443 0.9315; 0.8542 0.9366 0.9235"}}, "notes_on_the_results": {"doubts": ["In r²SCAN, the rock salt phase distorted past our own limit of 0.40 Å rms. It ended 0.65 Å rms from that lattice's sites."]}, "run_times": ["one phase's search with PET-MAD, and its r²SCAN+rVV10 relaxations in our DFT code, 6 runs (96 atoms): 120 to 423 s each on 8 vCPUs (AMD EPYC, Intel Xeon).", "one route's r²SCAN+rVV10 relaxations and elastic bands in our DFT code, with starts and steps from PET-MAD (96 atoms): 875 s on 8 vCPUs (Intel Xeon).", "r²SCAN+rVV10 single points in our DFT code, with a search for lower electronic states and Bader charges (96 atoms): 2,228 s on 8 vCPUs (Intel Xeon).", "the phases, bands and saddle relaxed again in r²SCAN, in our DFT code, with steps from PET-MAD (96 atoms): 1,164 s on 8 vCPUs (Intel Xeon).", "r²SCAN single points in our DFT code, with a search for lower electronic states (96 atoms): 683 s on 8 vCPUs (Intel Xeon).", "the phases, bands and saddle relaxed again in PBEsol, in our DFT code, with steps from PET-MAD (96 atoms): 774 s on 8 vCPUs (Intel Xeon).", "PBEsol single points in our DFT code, with a search for lower electronic states (96 atoms): 198 s on 8 vCPUs (Intel Xeon).", "the phases, bands and saddle relaxed again in LDA, in our DFT code, with steps from PET-MAD (96 atoms): 1,159 s on 8 vCPUs (Intel Xeon).", "LDA single points in our DFT code, with a search for lower electronic states (96 atoms): 116 s on 8 vCPUs (AMD EPYC).", "HSE06 single points in our DFT code, with a search for lower electronic states (96 atoms): 2,069 s on 16 vCPUs (Intel Xeon)."]}